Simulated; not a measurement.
{"formula": "Na4SnO3", "space_group": "Cc", "property": "Seebeck coefficient against doping and temperature", "of": {"carriers": "electrons"}, "method": {"name": "Boltzmann equation at a constant relaxation time, on HSE06's bands with spin–orbit coupling, as our own script fitted them to its levels and r²SCAN's", "program": "The DFT code and BoltzTraP2 26.3.1", "known_error": "In our only tests with gaps over 1 eV in r²SCAN, on three oxides and TiCoSb, whose gaps reach 2.2 eV, it fell short of all 14 measured coefficients, typically by a third. Our checks add no k-points between the lines that a note describes, so a value can occasionally be off by several times what they show, above all where many bands cross near an edge, as in a supercell."}, "notes": ["Each mass is that of one parabolic band with as many electrons and the same conductivity or Seebeck coefficient.", "While one sign of carrier conducts, the coefficient depends on how the relaxation time changes with energy, and not on its length. The second set of values has scattering in proportion to the density of states, which in doped crystals missed measurements by more, nearly always falling short, and sometimes had the wrong sign.", "The highest power factor is sought among the dopings of 10¹⁷ to 10²¹ per cm³ that give the coefficient the carriers' own sign, and leave the Fermi level within 0.5 eV of the gap.", "Doping only moves the Fermi level in the static crystal's bands, which is crude at 10²¹ per cm³. Phonon drag and polarons are left out, and whether the crystal can be so doped or so heated isn't calculated.", "The remaining notes are on the crystal's structure and ground state.", "The gap in r²SCAN is typically 20 to 30% too narrow, by our tests."], "caution": "Some of these results are doubtful; see the notes after them.", "values": {"net_doping_per_cm3": [1e+18, 1e+19, 1e+20, 1e+21], "seebeck_coefficient_microvolt_per_K": {"300 K": [-577, -378, -181, -38], "600 K": [-640, -442, -244, -78], "900 K": [-684, -485, -288, -111]}, "seebeck_coefficient_with_scattering_by_density_of_states_microvolt_per_K": {"300 K": [-573, -374, -176, -8], "600 K": [-625, -426, -227, -27], "900 K": [-652, -454, -254, -54]}, "seebeck_coefficient_by_axis_microvolt_per_K": {"best conducting": {"300 K": [-577, -379, -182, -36], "600 K": [-640, -442, -244, -70], "900 K": [-679, -480, -283, -99]}, "second": {"300 K": [-575, -377, -180, -34], "600 K": [-637, -438, -241, -73], "900 K": [-679, -480, -283, -106]}, "third": {"300 K": [null, null, null, null], "600 K": [null, null, null, -282], "900 K": [-926, -727, -523, -261]}}, "conductivity_over_relaxation_time_1e18_per_ohm_m_s": {"300 K": [0.022, 0.22, 2.2, 19], "600 K": [0.021, 0.21, 2.1, 18], "900 K": [0.02, 0.19, 1.9, 17]}, "conductivity_over_relaxation_time_by_axis_1e18_per_ohm_m_s": {"best conducting": {"300 K": [0.04, 0.4, 4.0, 36], "600 K": [0.039, 0.39, 3.8, 33], "900 K": [0.036, 0.36, 3.5, 29]}, "second": {"300 K": [0.026, 0.26, 2.5, 21], "600 K": [0.024, 0.24, 2.4, 20], "900 K": [0.022, 0.22, 2.1, 18]}, "third": {"300 K": [null, null, null, null], "600 K": [null, null, null, 2.0], "900 K": [0.0011, 0.012, 0.13, 3.0]}}, "fermi_level_above_the_conduction_band_bottom_eV": {"300 K": [-0.12, -0.06, 0.01, 0.21], "600 K": [-0.28, -0.16, -0.03, 0.19], "900 K": [-0.46, -0.28, -0.09, 0.17]}, "conductivity_mass_in_electron_masses": {"300 K": [1.3, 1.3, 1.3, 1.5], "600 K": [1.3, 1.3, 1.4, 1.5], "900 K": [1.4, 1.4, 1.5, 1.7]}, "seebeck_mass_in_electron_masses": {"300 K": [1.9, 1.9, 1.8, 1.3], "600 K": [1.6, 1.6, 1.5, 1.4], "900 K": [1.5, 1.5, 1.4, 1.4]}, "highest_power_factor_over_relaxation_time_1e10_W_per_m_K2_s": {"300 K": 7.2, "600 K": 14, "900 K": 23}, "doping_at_that_power_factor_per_cm3": {"300 K": 1e+20, "600 K": 3e+20, "900 K": 5e+20}, "seebeck_coefficient_at_that_power_factor_microvolt_per_K": {"300 K": -168, "600 K": -165, "900 K": -161}, "gap_of_these_bands_eV": 2.62}, "structure": {"cell": {"a": 5.785, "b": 16.627, "c": 5.852, "beta": 110.08}, "sites": [["Na", "4a", 0, 0.0338, 0], ["Na", "4a", 0.017, 0.4565, 0.0328], ["Na", "4a", 0.0184, 0.2467, 0.0049], ["Na", "4a", 0.4681, 0.3591, 0.0601], ["Sn", "4a", 0.0209, 0.3574, 0.5039], ["O", "4a", 0.222, 0.3396, 0.283], ["O", "4a", 0.2541, 0.4343, 0.7408], ["O", "4a", 0.2773, 0.0623, 0.7907]], "relaxed_in": "r²SCAN", "starting_structure": "a calculated one from the Materials Project"}, "ground_state": {"method": "r²SCAN", "program": "dft", "energy_above_hull_meV_per_atom": 0, "magnetic_order": "none"}, "notes_on_the_results": {"notes": ["The bands are r²SCAN's, corrected by a fit to HSE06's own levels at 38 k-points. Near the edges the fit misses a point that is left out of it by about 2 meV, on average.", "The bands have a gap of 2.62 eV, against a gap of 2.13 eV in r²SCAN with spin–orbit coupling.", "Within 0.3 eV of their bottom, the conduction bands have minima at the zone-boundary point k = (0.5, 0.5, −0.5) (one valley) and at a point near k = (0.26, 0.99, 0.03) (2 valleys, 0.24 eV higher). Here k is in the reciprocal axes of the conventional cell. Valleys with a barrier of under 15 meV between them count as one. Where two bands cross, the interpolation can make the crossing look like a valley.", "The sums count the calculated bands' states within 1.2 eV of the band edges, with BoltzTraP2's limit on the Fermi function's argument (fd._FD_XMAX) set to 60. For the second set, our script finds the mean squared velocity at each energy in bins of 0.005 meV, on up to eight randomly shifted k-meshes.", "BoltzTraP2 interpolated the bands from 599 k-points that symmetry leaves distinct, and misses further points near the edges by about 1 meV. The crystal's lattice planes lie up to 8.3 Å apart, so each k-point near a band edge was put on a line of 12 across the zone, at right angles to those planes. As a check, the sums were repeated with lines of half as many, and with a Fourier series that is smoother from one line to the next, each time with other random shifts. That changes the given tables of Seebeck coefficients and conductivities by 2% or less, with a coefficient's size taken as at least 86 μV/K and at most 500. The values along an axis are null wherever it conducts under 2% as well as the best, since the fit's errors of a few meV can exceed the bands' own dispersion along it.", "The values without an axis are for grains of all orientations side by side. In so low a symmetry the axes are the conductivity's principal ones, which are found anew at each doping and temperature. It can conduct under 5% as well along the third as it does at best, so the coefficient there is of little use."]}, "run_times": {"this_property": ["r²SCAN+SOC single point with band energies, 5 runs (16 atoms, 40 k-points): from 14 s (bands at 8 k-points) to 53 s (bands at 90 k-points) on 16 vCPUs (AMD EPYC), summing to 2.7 min.", "Gaussian-process model of a hybrid's correction to the bands, 3 runs: 1 to 3 s each on 4 vCPUs, summing to 5 s.", "HSE06+SOC single point with band energies, 2 runs (16 atoms, 15 k-points, light settings): 2.2 min (bands at 12 k-points) and 2.7 min (bands at 18 k-points) on 16 vCPUs (AMD EPYC).", "r²SCAN+SOC single point with band energies, 4 runs (16 atoms, 40 k-points): from 55 s to 2.4 min (both of those: bands at 103 k-points) on 16 vCPUs (Intel Xeon), summing to 6.8 min.", "BoltzTraP2, band interpolation and Boltzmann transport, 3 runs (16 atoms, 10 bands): from 15 s to 17 s (both of those: 599 irreducible k-points) on 4 vCPUs (AMD EPYC), summing to 49 s.", "BoltzTraP2, band interpolation and search for valleys (16 atoms, 10 bands, 192 irreducible k-points): 3 s on 4 vCPUs (AMD EPYC).", "Together these used 3.9 vCPU-hours."]}}